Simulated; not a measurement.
{"material": "amorphous Hf₇₃Zr₁₈Si₉ oxide", "family": "amorphous high-κ oxides", "design": {"base": "Hf", "second": "Si", "second_percent": 9, "third": "Zr", "third_percent": 18, "fourth": null, "fourth_percent": 0, "nitrogen": 0}, "nominal_atomic_percent": {"Hf": 24.33, "O": 66.67, "Si": 3.0, "Zr": 6.0}, "method": "One cell of this glass, which learned potentials quenched from the melt and DFT then relaxed. One cell's values scatter about the glass's. Springs kept the hot anions from pairing. So fast a quench leaves more disorder than a real glass has, and the composition may really crystallise or unmix. VASP then calculated the cells in r²SCAN+rVV10 at one k-point, without spin. A cell counts as relaxed if no force is over 0.15 eV/Å. A learned potential proposes how the ions follow a strain or a field, and directions in which it slides are pinned. That can leave one cell's modulus a fifth too high. The moduli are Voigt's averages, an upper bound. Neighbours are counted within 1.32 times the cation's usual distance to its three nearest anions, and their means are over the cations. The mean bond length averages each kind of bond's median. The formation energy is from the elements' crystals and molecules, whose runs had their own cutoff and k-meshes, with no correction. The electrons' responses are plain r²SCAN's. The spectrum is of independent electrons on a finer mesh, with the empty bands raised by HSE06's shift. Tauc's line is fitted where α is 30,000 to 200,000 per cm, and no gap is given where it ends well below the cells' lowest transitions. The index is at 633 nm, from ε∞ in a finite field, with that spectrum's dispersion.", "check_against_measurements": {"summary": "Against measurements on dense films and bulk glasses of oxides and oxynitrides, this method's mean error, and its root-mean-square error in a change, were: density 1% low and 5% (45 cases); Young's modulus 18% low and 21% (29 cases); index 1% high and 3% (34 cases); dielectric constant κ 3% low and 37% (76 cases); Tauc gap 13% low and 23% (31 cases, and 1 with no value). Over amorphous materials of all sorts, they were 1% high and 2% for 50 bond lengths, and 1% high and 13% for 53 coordination numbers. No formation energy or thermal conductivity was compared.", "properties": {"density": {"bar": "met", "least_change_taken_as_resolved": "12%"}, "Young's modulus": {"bar": "missed, with an error in a change of 21% (23% among films), against a bar of 11% and 64% for predicting no change", "least_change_taken_as_resolved": "26%"}, "refractive index": {"bar": "missed, with an error in a change of 4.1% among films, against a bar of 3.5% and 19% for predicting no change", "least_change_taken_as_resolved": "7%"}, "dielectric constant κ": {"bar": "missed, with an error in a change of 37% (45% among films), against a bar of 15% and 90% for predicting no change", "least_change_taken_as_resolved": "57%"}, "Tauc gap": {"bar": "missed, with an error in a change of 23%, against a bar of 9% and 39% for predicting no change", "least_change_taken_as_resolved": "26%"}, "mean bond length": {"bar": "missed, with an error in a change of 2.7% among films, against a bar of 2% and 22% for predicting no change", "least_change_taken_as_resolved": "4%"}, "mean coordination number": {"bar": "missed, with an error in a change of 13% (15% among films), against a bar of 10% and 69% for predicting no change", "least_change_taken_as_resolved": "17%"}}}, "atoms_in_the_cell": {"Hf": 25, "O": 68, "Si": 3, "Zr": 6}, "density_g_per_cm3": 7.926, "youngs_modulus_gpa": 114.581, "mean_coordination": 5.912, "mean_bond_length_angstrom": 2.078, "formation_energy_ev_per_atom": -3.619, "static_dielectric_constant": 18.731, "refractive_index": 2.041, "tauc_gap_ev": 5.498, "bulk_modulus_gpa": 97.108, "shear_modulus_gpa": 43.957, "electronic_dielectric_constant": 4.047, "hse06_gap_between_levels_at_gamma_ev": 5.317, "failures": [], "structure_from_the_learned_potential": {"cubic_cell_side_angstrom": 10.88, "positions_angstrom": {"Hf": [[0.354, 10.064, 2.461], [1.987, 7.661, 7.573], [2.014, 9.247, 4.928], [7.432, 10.506, 7.328], [9.418, 8.399, 6.583], [1.537, 4.24, 2.455], [9.275, 4.766, 1.166], [2.782, 0.287, 0.181], [5.143, 8.415, 9.624], [4.167, 0.05, 7.192], [10.397, 10.033, 9.458], [5.894, 6.43, 1.524], [7.812, 3.442, 4.512], [10.214, 6.977, 3.495], [6.792, 7.922, 4.678], [0.714, 4.658, 8.9], [5.101, 9.536, 2.069], [6.559, 5.19, 9.262], [0.208, 7.36, 10.805], [4.503, 2.674, 9.165], [8.23, 8.58, 1.286], [8.336, 2.312, 9.169], [1.423, 1.686, 8.307], [10.693, 1.793, 0.418], [5.61, 0.82, 4.311]], "O": [[1.524, 1.031, 1.651], [3.034, 7.59, 5.47], [5.948, 0.36, 6.21], [0.516, 8.461, 6.189], [5.804, 2.958, 5.196], [1.636, 5.688, 7.264], [9.887, 0.811, 2.007], [2.893, 4.632, 0.894], [4.615, 7.688, 2.859], [3.625, 0.555, 5.108], [7.062, 10.36, 1.568], [9.461, 2.561, 4.999], [0.619, 8.327, 8.966], [1.685, 6.826, 1.253], [8.106, 4.812, 5.919], [5.705, 6.408, 5.193], [0.714, 0.134, 4.478], [5.002, 5.057, 2.654], [9.356, 8.599, 10.556], [4.271, 6.768, 0.154], [1.025, 0.592, 10.079], [7.318, 5.547, 0.366], [7.211, 8.671, 6.458], [8.802, 2.826, 0.403], [2.06, 5.452, 3.974], [8.799, 7.499, 4.832], [4.138, 2.178, 7.128], [10.608, 5.146, 2.713], [3.604, 7.981, 8.575], [3.288, 2.934, 2.819], [8.891, 9.45, 8.254], [6.337, 2.476, 1.393], [5.364, 4.204, 7.737], [8.163, 4.222, 8.809], [5.626, 10.016, 8.421], [6.217, 8.306, 0.607], [0.112, 0.219, 7.725], [9.176, 0.616, 10.253], [9.598, 6.901, 1.469], [1.159, 2.934, 3.97], [10.322, 5.545, 10.238], [0.803, 8.261, 3.568], [0.295, 3.603, 0.957], [8.532, 1.371, 7.428], [3.59, 4.375, 5.658], [8.995, 10.335, 5.749], [10.732, 2.713, 9.262], [4.061, 9.678, 0.275], [3.255, 0.737, 8.924], [2.634, 9.749, 6.854], [5.11, 4.206, 10.354], [6.372, 7.076, 8.92], [9.468, 9.124, 2.728], [0.721, 9.419, 0.601], [2.507, 10.0, 3.049], [8.143, 4.225, 2.77], [10.562, 5.626, 5.193], [6.373, 1.898, 9.2], [9.398, 6.598, 7.438], [10.498, 4.221, 7.184], [1.206, 2.297, 6.435], [2.371, 3.42, 8.933], [7.39, 1.492, 3.67], [7.284, 7.336, 2.701], [3.813, 1.962, 0.133], [4.537, 0.591, 2.57], [1.916, 6.201, 9.763], [5.95, 9.704, 4.004]], "Si": [[2.786, 6.129, 0.273], [4.776, 3.518, 6.364], [9.521, 5.326, 6.466]], "Zr": [[4.65, 3.378, 1.423], [10.23, 1.012, 5.895], [1.305, 4.279, 5.635], [3.964, 6.208, 4.293], [2.446, 1.258, 3.589], [7.86, 1.308, 1.708]]}}, "structure_relaxed_by_dft": {"cubic_cell_side_angstrom": 10.9, "positions_angstrom": {"Hf": [[0.34, 10.082, 2.469], [1.985, 7.673, 7.57], [1.995, 9.247, 4.933], [7.443, 10.528, 7.349], [9.429, 8.417, 6.593], [1.529, 4.215, 2.47], [9.301, 4.775, 1.15], [2.801, 0.299, 0.183], [5.134, 8.437, 9.65], [4.191, 0.055, 7.2], [10.426, 10.05, 9.475], [5.902, 6.445, 1.522], [7.822, 3.444, 4.519], [10.219, 6.986, 3.489], [6.814, 7.941, 4.678], [0.716, 4.655, 8.927], [5.123, 9.548, 2.066], [6.57, 5.198, 9.29], [0.199, 7.377, 10.823], [4.513, 2.68, 9.189], [8.243, 8.593, 1.279], [8.36, 2.314, 9.19], [1.434, 1.679, 8.327], [10.724, 1.784, 0.419], [5.614, 0.815, 4.312]], "O": [[1.526, 1.023, 1.653], [3.016, 7.584, 5.477], [5.97, 0.365, 6.214], [0.513, 8.486, 6.21], [5.818, 2.971, 5.219], [1.637, 5.699, 7.284], [9.902, 0.807, 2.013], [2.894, 4.677, 0.938], [4.626, 7.696, 2.859], [3.65, 0.609, 5.123], [7.09, 10.382, 1.59], [9.473, 2.564, 5.015], [0.618, 8.332, 8.981], [1.701, 6.923, 1.235], [8.133, 4.82, 5.917], [5.709, 6.435, 5.198], [0.709, 0.132, 4.489], [5.034, 5.062, 2.664], [9.371, 8.62, 10.569], [4.282, 6.785, 0.155], [1.044, 0.592, 10.098], [7.341, 5.569, 0.369], [7.232, 8.704, 6.456], [8.827, 2.827, 0.404], [2.067, 5.442, 3.97], [8.815, 7.515, 4.837], [4.159, 2.185, 7.155], [10.645, 5.168, 2.682], [3.577, 8.027, 8.613], [3.286, 2.919, 2.818], [8.916, 9.472, 8.265], [6.332, 2.468, 1.4], [5.369, 4.217, 7.766], [8.176, 4.224, 8.833], [5.635, 10.025, 8.43], [6.234, 8.328, 0.604], [0.126, 0.213, 7.746], [9.219, 0.624, 10.268], [9.607, 6.916, 1.46], [1.147, 2.929, 3.987], [10.34, 5.547, 10.266], [0.785, 8.273, 3.575], [0.308, 3.6, 0.944], [8.562, 1.368, 7.451], [3.595, 4.382, 5.678], [9.015, 10.359, 5.763], [10.758, 2.71, 9.276], [4.078, 9.704, 0.273], [3.279, 0.734, 8.942], [2.664, 9.767, 6.833], [5.125, 4.214, 10.385], [6.355, 7.085, 8.952], [9.481, 9.125, 2.727], [0.683, 9.452, 0.595], [2.488, 10.017, 3.068], [8.184, 4.223, 2.774], [10.587, 5.639, 5.184], [6.392, 1.886, 9.216], [9.437, 6.612, 7.441], [10.53, 4.229, 7.188], [1.204, 2.304, 6.459], [2.376, 3.414, 8.956], [7.394, 1.503, 3.685], [7.296, 7.353, 2.699], [3.805, 1.987, 0.135], [4.534, 0.566, 2.567], [1.912, 6.185, 9.793], [5.958, 9.72, 4.005]], "Si": [[2.785, 6.162, 0.284], [4.786, 3.528, 6.384], [9.55, 5.335, 6.467]], "Zr": [[4.651, 3.394, 1.432], [10.247, 1.017, 5.92], [1.315, 4.283, 5.656], [3.97, 6.213, 4.293], [2.442, 1.252, 3.608], [7.877, 1.323, 1.727]]}}, "run_times": ["melt and quench on the learned potential PET-MAD-S 1.6 (with VASP's single points, to correct its pressure), 6 runs (99 to 102 atoms): 3,534 to 7,330 s each on 4 vCPUs (AMD EPYC, Intel Xeon).", "r²SCAN+rVV10 relaxation in VASP, 6 runs (99 to 102 atoms): 289 to 482 s each on 16 vCPUs (AMD EPYC).", "r²SCAN response to a field in VASP, 4 runs (99 to 102 atoms): 1,174 to 1,686 s each on 16 vCPUs (AMD EPYC, Intel Xeon).", "r²SCAN+rVV10 force constants in VASP, 4 runs (99 to 102 atoms): 431 to 867 s each on 16 vCPUs (AMD EPYC, Intel Xeon).", "r²SCAN+rVV10 elastic constants in VASP, 6 runs (99 to 102 atoms): 836 to 1,173 s each on 16 vCPUs (AMD EPYC, Intel Xeon).", "HSE06 levels in VASP, 4 runs (99 to 102 atoms): 216 to 299 s each on 16 vCPUs (AMD EPYC, Intel Xeon).", "r²SCAN optical spectrum in VASP, 4 runs (99 to 102 atoms): 720 to 858 s each on 16 vCPUs (AMD EPYC)."]}